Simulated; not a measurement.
{"formula": "Rh5Ir2Pt5", "space_group": "C2/m", "property": "relaxed structure and formation energy", "method": {"name": "r²SCAN", "program": "dft", "known_error": "On alloys and other crystals with few anions or none in our tests, it missed measured formation enthalpies by 0.05 eV per atom and volumes by 1.5% on average. Its competing phases and elements may have used any of our builds. Put on one zero, their energies agreed within 0.13 meV per atom in nine of ten, but about one magnetic run in fifty ended in another state."}, "notes": ["A learned potential took the relaxation's first steps, and DFT finished it. No distortion of lower symmetry was looked for, except any that an order of spins or orbitals brings, so the crystal may be unstable against one.", "The values with spin–orbit coupling rest on a further run, with no atom moved. All the others leave it out.", "The hull is built from a list of measured and predicted phases of these elements, in the same method. Most of those were relaxed by a learned potential and then loosely by DFT, which in a few left the potential's cell as it was.", "In our tests the cohesive energies of 22 transition metals missed by 0.4 eV per atom on average, and a compound carries its elements' errors in proportion.", "The states at the Fermi level are averaged over about 0.1 eV.", "A label such as Rh1 counts that element's sites, in the structure's order.", "The formation energy is relative to fcc Rh, fcc Ir and fcc Pt.", "Our list of phases has no other structure of this formula, so none was compared."], "structure": {"cell": {"a": 11.614, "b": 3.858, "c": 8.653, "beta": 116.66}, "sites": [["Rh", "2a", 0, 0, 0], ["Rh", "4i", 0.1666, 0, 0.499], ["Rh", "4i", 0.2526, 0, 0.2535], ["Ir", "4i", 0.0835, 0, 0.7467], ["Pt", "2d", 0, 0.5, 0.5], ["Pt", "4i", 0.333, 0, 0.9992], ["Pt", "4i", 0.4154, 0, 0.7483]], "relaxed_in": "r²SCAN", "before_relaxation": {"source": "a calculated one from the Alexandria database", "space_group": "C2/m", "cell": {"a": 11.703, "b": 3.895, "c": 8.732, "beta": 116.54}, "sites": [["Rh", "2a", 0, 0, 0], ["Rh", "4i", 0.1663, 0, 0.4988], ["Rh", "4i", 0.2527, 0, 0.2532], ["Ir", "4i", 0.0834, 0, 0.747], ["Pt", "2d", 0, 0.5, 0.5], ["Pt", "4i", 0.3329, 0, 0.9991], ["Pt", "4i", 0.4158, 0, 0.7486]]}}, "values": {"formation_energy_eV_per_atom": 0.008, "energy_above_hull_meV_per_atom": 50, "cohesive_energy_eV_per_atom": 5.81, "band_gap_eV": 0.0, "states_at_fermi_level_per_eV_per_atom": 1.46, "unenhanced_sommerfeld_coefficient_mJ_per_K2_per_mol_of_atoms": 3.44, "density_g_per_cm3": 17.97, "volume_Å3_per_atom": 14.44, "magnetic_order": "none", "formation_energy_with_spin_orbit_eV_per_atom": 0.0, "band_gap_with_spin_orbit_eV": 0.0, "states_at_fermi_level_with_spin_orbit_per_eV_per_atom": 1.41, "dimensions_of_bonding": 3, "is_polar": false, "nearest_neighbours_Å": {"Rh–Pt": 2.7, "Rh–Ir": 2.71, "Pt–Pt": 2.73}, "neighbours": {"Rh1": "8 Pt (4 at 2.73 and 4 at 2.74 Å), 2 Rh at 2.76 Å and 2 Ir at 2.77 Å [cuboctahedron]", "Rh2": "5 Pt (3 at 2.72 and 2 at 2.74 Å), 2 Ir at 2.72 Å and 5 Rh (3 at 2.72 and 2 at 2.73 Å) [cuboctahedron]", "Rh3": "6 Pt (1 at 2.70, 2 at 2.74 and 3 at 2.75 Å), 2 Ir at 2.71 Å and 4 Rh (3 at 2.72 and 1 at 2.76 Å) [cuboctahedron]", "Ir": "5 Rh (2 at 2.71, 2 at 2.72 and 1 at 2.77 Å) and 7 Pt (2 at 2.71, 1 at 2.74 and 4 at 2.75 Å) [cuboctahedron]", "Pt1": "6 Rh (2 at 2.70 and 4 at 2.74 Å), 4 Ir at 2.71 Å and 2 Pt at 2.73 Å [cuboctahedron]", "Pt2": "4 Pt (2 at 2.73, 1 at 2.74 and 1 at 2.75 Å), 5 Rh (2 at 2.73 and 3 at 2.75 Å) and 3 Ir (1 at 2.74 and 2 at 2.75 Å) [cuboctahedron]", "Pt3": "7 Rh (3 at 2.72 and 4 at 2.74 Å), 3 Pt (1 at 2.73, 1 at 2.74 and 1 at 2.75 Å) and 2 Ir at 2.75 Å [cuboctahedron]"}, "shortest_distances_of_other_pairs_Å": {"Ir–Ir": 3.82}, "lowest_mixture_of_other_formulas": [{"formula": "Rh2IrPt", "space_group": "P4/mmm", "share_of_atoms": 0.667, "formation_energy_eV_per_atom": -0.05, "structure_is_from": "our own calculations"}, {"formula": "RhPt3", "space_group": "I4/mmm", "share_of_atoms": 0.333, "formation_energy_eV_per_atom": -0.025, "structure_is_from": "the Materials Project"}], "energy_above_that_mixture_meV_per_atom": 50}, "notes_on_the_results": {"notes": ["No lower state came from starting with parallel or opposed spins."]}, "run_times": {"relaxation_and_ground_state": ["The learned potential PET-MAD, first guess at the structure, which DFT may not use (12 atoms): 11 s on 4 vCPUs (AMD EPYC).", "r²SCAN single point, 2 runs (12 atoms): 27 s (200 k-points, light settings) and 43 s (60 k-points, spin-polarised) on 4 vCPUs (Intel Xeon).", "r²SCAN single point, 19 runs: from 8 s to 84 s (both of those: 12 atoms, 200 k-points, spin-polarised, light settings) on 16 vCPUs, summing to 8.3 min.", "r²SCAN relaxation (12 atoms, 240 k-points, 5 steps): 19 s on 16 vCPUs (Intel Xeon).", "r²SCAN single point with band energies (12 atoms, 240 k-points, bands at 314 k-points): 13 s on 16 vCPUs (AMD EPYC).", "r²SCAN single point with density of states (12 atoms, 108 k-points, 864-point k-mesh for the density of states): 24 s on 16 vCPUs (Intel Xeon).", "r²SCAN+SOC single point with density of states (12 atoms, 108 k-points, 864-point k-mesh for the density of states): 87 s on 16 vCPUs (Intel Xeon).", "Together these used 3.0 vCPU-hours."]}}